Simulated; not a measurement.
{"formula": "Ba2Au4In3Bi", "space_group": "P-4m2", "property": "orbital make-up of the electronic states", "method": {"name": "r²SCAN, with Löwdin's projections of the states", "program": "our DFT code", "known_error": "In our tests on 61 crystals, our DFT code and VASP agreed within 0.05 eV on a centre and 1 point on a share nine times in ten, but another choice of orbitals often changes a share by 10 to 60% of itself, and typically moves a centre by 0.1 eV, or by 0.3 for an early metal's d and 0.7 for a metal's p."}, "notes": ["Our DFT code projects the states on free atoms' orbitals, made orthogonal by Löwdin's method, and our own script averages over energy, so counts and shares are approximate.", "A shell's centre is the mean energy of the middle 80% of its filled states, over all its element's atoms, and its marks are the means around their 10% and 90% points. Its count includes its share of the bonds, so a formally empty shell has one too.", "Energies are from the Fermi level, and states are counted down to −12 eV, or −17 for Ba 5p, In 5s, In 5p, Bi 6s and Bi 6p. A shell may have gaps between its marks, so its centre is a mean and needn't be a level. Weight in a distant band can pull a mark far out, and the centre too.", "Densities of states are of both spins, and are converged to about 5%, except beside narrow peaks and in dips. Those at the Fermi level are averaged over about 0.1 eV, so beside a steep edge they take in its tail.", "The rest of the states lies in shells that aren't named, such as most elements' outer s, or in no orbital, as between the atoms. Most metals' empty p shells aren't projected on, so their neighbours' counts and shares take in part of that weight.", "The empty d shell of Ba is projected on for the shares, and not for the counts.", "The d shell of Ba is wide enough to take in part of the neighbours' states, so its weight at the Fermi level can be too high.", "These states are calculated without spin–orbit coupling, which would split Au 5d, Ba 5p, Bi 6p and In 5p."], "values": {"filled_shells": {"Ba 5p": {"electrons_per_atom": 6.0, "centre_eV": -14.03, "lower_mark_eV": -14.1, "upper_mark_eV": -13.8}, "Au 5d": {"electrons_per_atom": 9.7, "centre_eV": -4.7, "lower_mark_eV": -5.5, "upper_mark_eV": -3.8}, "In 5s": {"electrons_per_atom": 1.5, "centre_eV": -5.41, "lower_mark_eV": -7.7, "upper_mark_eV": -1.4}, "In 5p": {"electrons_per_atom": 2.4, "centre_eV": -2.75, "lower_mark_eV": -6.9, "upper_mark_eV": -0.3}, "Bi 6s": {"electrons_per_atom": 1.9, "centre_eV": -10.97, "lower_mark_eV": -11.8, "upper_mark_eV": -4.4}, "Bi 6p": {"electrons_per_atom": 3.7, "centre_eV": -2.89, "lower_mark_eV": -6.1, "upper_mark_eV": -0.6}}, "states_at_the_fermi_level_per_eV_per_atom": 0.61, "mean_states_per_eV_per_atom_in_ranges_from_the_fermi_level": {"−1.5 to 0 eV": 0.42, "−0.3 to 0 eV": 0.44, "0 to 0.3 eV": 0.52, "0 to 1.5 eV": 0.44}, "shares_at_the_fermi_level_percent": {"In 5p": 45, "Ba 5d": 24, "Au 5d": 7, "Bi 6p": 7, "In 5s": 4, "Bi 6s": 2, "the rest": 11}, "states_at_the_fermi_level_per_eV_per_atom_of_its_element": {"Ba 5d": 0.74, "Au 5d": 0.11, "In 5s": 0.079, "In 5p": 0.91, "Bi 6s": 0.099, "Bi 6p": 0.4}}, "structure": {"cell": {"a": 5.032, "c": 10.779}, "sites": [["Ba", "2g", 0, 0.5, 0.2433], ["Au", "1a", 0, 0, 0], ["Au", "1b", 0.5, 0.5, 0], ["Au", "2g", 0, 0.5, 0.6387], ["In", "1c", 0.5, 0.5, 0.5], ["In", "2g", 0, 0.5, 0.8901], ["Bi", "1d", 0, 0, 0.5]], "relaxed_in": "r²SCAN", "starting_structure": "a calculated one from the Alexandria database"}, "ground_state": {"method": "r²SCAN", "program": "our DFT code", "energy_above_hull_meV_per_atom": 65, "magnetic_order": "none"}, "notes_on_the_results": {"notes": ["Within 1.5 eV of the Fermi level the density of states, per eV and atom and averaged over about 0.1 eV, is highest (0.61) at the Fermi level. Within 1.5 eV of the Fermi level it is lowest (0.34) at +0.90 eV."]}, "run_times": {"this_property": ["Our DFT code, r²SCAN single point with density of states, 2 runs (10 atoms, 196 k-points, 1,014-point k-mesh for the density of states): 35 to 57 s each on 16 vCPUs (Intel Xeon).", "Of these, the runs added for the analysis of the shells (methods run: r²SCAN) used 9.3 vCPU-minutes.", "Of these, the runs added for the analysis of the Fermi level (methods run: r²SCAN) used 15 vCPU-minutes.", "A calculation may also rest on runs that weren't added for it."]}}